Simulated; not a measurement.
{"formula": "K2FeP2S6", "space_group": "P2_1/c", "property": "dielectric response", "method": {"name": "r²SCAN finite displacements for the vibrations and the Born charges, by forces and Berry phases, and HSE06 perturbation theory for the electronic permittivity, at 0 K, in its magnetic order", "program": "dft", "known_error": "In our tests of this method on magnetic insulators in which HSE06 gave a value, most of them with a U, the electronic permittivity was typically 5% from the measured one (12 crystals, whose mean errors reached 10%), and the static one typically 7% (15, many measured at room temperature, whose mean errors reached 21%)."}, "notes": ["Perturbation theory here doesn't take r²SCAN with spin, so the electronic permittivity is HSE06's, on the same structure.", "The indices and the reflectance, at normal incidence, hold well below the gap and above the vibrations, and the polarisability is by Clausius and Mossotti's relation. A single permittivity is a mean over directions, and the single index and the reflectance follow from the mean electronic permittivity. The principal indices are listed lowest first, and the birefringence is their spread.", "Tensors have x along a and y in the plane of a and b, and a Born tensor is that of the atom at its site's listed position, with a row for each direction of the field. An element's sites are numbered in the structure's order.", "The listed frequencies are harmonic, at Γ and transverse, with each degenerate set given once. Stability away from Γ wasn't calculated.", "The remaining notes are on the crystal's structure and ground state.", "r²SCAN can choose the wrong magnetic order, or give one to a crystal that really has none."], "caution": "Some of these results are doubtful; see the notes after them.", "structure": {"cell": {"a": 6.042, "b": 12.295, "c": 8.55, "beta": 121.59}, "sites": [["K", "4e", 0.3224, 0.1885, 0.5377], ["Fe", "2a", 0, 0, 0], ["P", "4e", 0.346, 0.5325, 0.3654], ["S", "4e", 0.0696, 0.0841, 0.7566], ["S", "4e", 0.1984, 0.663, 0.4244], ["S", "4e", 0.4493, 0.0601, 0.2576]], "relaxed_in": "r²SCAN", "starting_structure": "a measured one from the Crystallography Open Database"}, "values": {"static_permittivity": 8.77, "electronic_permittivity": 4.0, "ionic_permittivity": 4.78, "refractive_index": 2.0, "principal_refractive_indices": [1.869, 1.911, 2.202], "birefringence": 0.333, "reflectance_below_the_gap": 0.111, "electronic_polarisability_Å3_per_formula_unit": 32.3, "static_permittivity_tensor": [[10.4, 0, 1.09], [0, 7.63, 0], [1.09, 0, 8.27]], "electronic_permittivity_tensor": [[4.85, 0, -0.05], [0, 3.65, 0], [-0.05, 0, 3.5]], "born_charges_e": [{"site": "K", "mean": 1.32, "tensor": [[1.21, 0.04, -0.06], [0.06, 1.47, -0.02], [-0.08, -0.06, 1.29]]}, {"site": "Fe", "mean": 1.66, "tensor": [[2.8, 0.22, 0.45], [0.02, 0.85, 0.17], [0.04, 0.22, 1.34]]}, {"site": "P", "mean": 2.18, "tensor": [[4.02, 0.2, -0.62], [0.13, 1.52, 0.34], [-0.27, 0.23, 0.98]]}, {"site": "S1", "mean": -1.34, "tensor": [[-1.9, 0.27, -0.02], [0.22, -1.06, 0.32], [-0.09, 0.45, -1.07]]}, {"site": "S2", "mean": -1.42, "tensor": [[-1.93, 0.32, 0.16], [0.3, -1.63, -0.12], [0.04, 0.08, -0.7]]}, {"site": "S3", "mean": -1.57, "tensor": [[-2.81, 0.16, 0.32], [0.21, -0.73, -0.2], [0.38, -0.24, -1.17]]}], "infrared_active_frequencies_cm-1": [34, 37, 58, 60, 70, 79, 86, 109, 109, 112, 115, 123, 124, 133, 133, 150, 152, 177, 177, 192, 192, 211, 217, 250, 253, 277, 279, 449, 450, 587, 593, 595, 609], "permittivity_that_each_adds": [0.01, 0.1, 1.25, 0.21, 0.08, 0.28, 0.47, 0.15, 0.37, 0.07, 0.0, 0.03, 0.01, 0.26, 0.01, 0.09, 0.03, 0.69, 0.0, 0.0, 0.02, 0.02, 0.01, 0.1, 0.0, 0.0, 0.13, 0.04, 0.01, 0.27, 0.02, 0.04, 0.02], "other_optical_frequencies_cm-1": [25, 33, 51, 62, 74, 94, 97, 105, 112, 119, 128, 128, 176, 177, 183, 184, 231, 232, 244, 250, 272, 275, 386, 388, 550, 551, 575, 582, 584, 587], "highest_polar_longitudinal_frequency_cm-1": 641}, "ground_state": {"method": "r²SCAN", "program": "dft", "energy_above_hull_meV_per_atom": 0, "magnetic_order": "antiferromagnetic"}, "notes_on_the_results": {"notes": ["Of the 4.78 that the ions add to the mean permittivity, 1.25 comes from the vibration at 58 cm⁻¹ (kinetic energy 68% K and 20% S), 0.69 from that at 177 cm⁻¹ (63% Fe and 32% S) and 0.47 from that at 86 cm⁻¹ (66% K and 22% S). The polar vibrations' mean frequency, weighted by what each adds and taken over inverse squares, is 81 cm⁻¹.", "The lowest optical vibration's kinetic energy is 79% S and 15% K, and the highest one's 58% P and 41% S.", "Where the gap without exact exchange is narrow or closed, as it is here, HSE06's electronic permittivity can be far off.", "The structure's symmetry forbids piezoelectricity.", "For comparison, the crystal was relaxed again and calculated wholly in PBEsol, with a U of 3.5 eV on Fe. Its volume there is 2.2% smaller. Its gap on the k-mesh is then 2.22 eV. That gives a mean electronic permittivity of 4.65 and a static one of 9.11, with the lowest vibration at 31 cm⁻¹. That relaxation, and any run in PBEsol with phonons or Berry phases, count in this record's times, but not in its values.", "The remaining notes are on the crystal's structure and ground state.", "Without a U, the gap in r²SCAN of a compound with moments on an open d shell can be several times too narrow."]}, "run_times": {"this_property": ["r²SCAN finite-difference Γ-point phonons with their ground state (44 atoms, 24 k-points, spin-polarised): 48 min on 16 vCPUs (Intel Xeon).", "r²SCAN single point with Berry-phase polarisation, 34 runs (44 atoms, 60 k-points, spin-polarised): 56 s to 6.1 min each on 16 vCPUs, summing to 2.0 h.", "HSE06 single point (44 atoms, 8 k-points, spin-polarised): 3.4 min on 16 vCPUs (Intel Xeon).", "HSE06 DFPT permittivity and Born charges with their ground state (44 atoms, 8 k-points, further k-points of its own for the field's response, spin-polarised): 22 min on 32 vCPUs (Intel Xeon).", "PBEsol+U single point, 3 runs (44 atoms, spin-polarised): from 14 s (12 k-points) to 62 s (45 k-points) on 16 vCPUs (Intel Xeon), summing to 1.8 min.", "PBEsol+U search for the lowest filling of the orbitals (44 atoms, 4 k-points, spin-polarised, light settings): 3.2 min on 4 vCPUs (Intel Xeon).", "PBEsol+U relaxation (44 atoms, 12 k-points, spin-polarised, 8 steps): 32 s on 16 vCPUs (Intel Xeon).", "PBEsol+U single point with band energies, 3 runs (44 atoms, 45 k-points, spin-polarised): from 42 s (bands at 10 k-points) to 53 s (bands at 56 k-points) on 16 vCPUs, summing to 2.3 min.", "PBEsol+U DFPT Γ-point phonons, permittivity and Born charges with their ground state (44 atoms, 20 k-points, further k-points of its own for the field's response, spin-polarised): 44 min on 16 vCPUs (Intel Xeon).", "Together these used 70 vCPU-hours."]}}